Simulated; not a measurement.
{"formula": "PtCrRhO6", "space_group": "P-31c", "property": "orbital make-up of the electronic states", "method": {"name": "r²SCAN, with Löwdin's projections of the states", "program": "our DFT code", "known_error": "In our tests on 61 crystals, our DFT code and VASP agreed within 0.05 eV on a centre and 1 point on a share nine times in ten, but another choice of orbitals often changes a share by 10 to 60% of itself, and typically moves a centre by 0.1 eV, or by 0.3 for an early metal's d and 0.7 for a metal's p."}, "notes": ["Our DFT code projects the states on free atoms' orbitals, made orthogonal by Löwdin's method, and our own script averages over energy, so counts and shares are approximate.", "A shell's centre is the mean energy of the middle 80% of its filled states, over all its element's atoms, and its marks are the means around their 10% and 90% points. Its count includes its share of the bonds, so a formally empty shell has one too.", "What a shell has below the lowest energy that is counted, as in the 2s bands of N, O and F, is left out, so its count can be short.", "Energies are from the Fermi level, and states are counted down to −12 eV. A shell may have gaps between its marks, so its centre is a mean and needn't be a level. Weight in a distant band can pull a mark far out, and the centre too.", "Densities of states are of both spins, and are converged to about 5%, except beside narrow peaks and in dips. Those at the Fermi level are averaged over about 0.1 eV, so beside a steep edge they take in its tail.", "The rest of the states lies in shells that aren't named, such as most elements' outer s, or in no orbital, as between the atoms. Most metals' empty p shells aren't projected on, so their neighbours' counts and shares take in part of that weight.", "These states are calculated without spin–orbit coupling, which would split Pt 5d.", "The remaining notes are on the crystal's structure and ground state.", "Without a U, r²SCAN can turn an insulating oxide or halide with moments into a metal.", "The magnetic orders were compared without spin–orbit coupling, which is strong on Rh, and can change which is lowest.", "r²SCAN can give a metal moments that are too large, or that the real one lacks, and can choose the wrong order."], "values": {"filled_shells": {"Pt 5d": {"electrons_per_atom": 7.5, "centre_eV": -4.75, "lower_mark_eV": -7.7, "upper_mark_eV": -1.2}, "Cr 3d": {"electrons_per_atom": 4.0, "centre_eV": -3.22, "lower_mark_eV": -6.9, "upper_mark_eV": -0.4}, "Rh 4d": {"electrons_per_atom": 7.0, "centre_eV": -3.49, "lower_mark_eV": -7.3, "upper_mark_eV": -0.8}, "O 2p": {"electrons_per_atom": 4.8, "centre_eV": -4.45, "lower_mark_eV": -7.5, "upper_mark_eV": -1.2}}, "states_at_the_fermi_level_per_eV_per_atom": 0.53, "mean_states_per_eV_per_atom_in_ranges_from_the_fermi_level": {"−1.5 to 0 eV": 0.58, "−0.3 to 0 eV": 0.4, "0 to 0.3 eV": 0.43, "0 to 1.5 eV": 0.23}, "shares_at_the_fermi_level_percent": {"O 2p": 51, "Cr 3d": 22, "Rh 4d": 17, "Pt 5d": 7, "the rest": 3}, "states_at_the_fermi_level_per_eV_per_atom_of_its_element": {"Pt 5d": 0.35, "Cr 3d": 1.06, "Rh 4d": 0.83, "O 2p": 0.41}}, "structure": {"cell": {"a": 4.96, "c": 8.477}, "sites": [["Pt", "2c", "1/3", "2/3", 0.25], ["Cr", "2d", "2/3", "1/3", 0.25], ["Rh", "2b", 0, 0, 0], ["O", "12i", 0.0134, 0.3468, 0.6256]], "relaxed_in": "r²SCAN", "starting_structure": "a calculated one from the Alexandria database"}, "ground_state": {"method": "r²SCAN", "program": "our DFT code", "energy_above_hull_meV_per_atom": 85, "magnetic_order": "ferrimagnetic"}, "notes_on_the_results": {"notes": ["Within 1.5 eV of the Fermi level the density of states, per eV and atom and averaged over about 0.1 eV, is highest (0.90) at −0.95 eV. It stays above half of that from −1.23 to −0.38 eV. Unaveraged, it is under 0.002, as in a gap or a very light band, from about +0.63 to +1.13 eV."]}, "run_times": {"this_property": ["Our DFT code, r²SCAN single point with density of states (18 atoms, 320 k-points, 1,800-point k-mesh for the density of states, spin-polarised): 53 s on 16 vCPUs (Intel Xeon)."]}}